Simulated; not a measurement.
{"formula": "Pd3SbAs", "space_group": "C2/m", "property": "relaxed structure and formation energy", "method": {"name": "r²SCAN", "program": "dft", "known_error": "On compounds other than oxides and halides in our tests, it missed measured formation enthalpies by 0.06 eV per atom and volumes by 1.6% on average. Its competing phases and elements may have used any of our builds. Put on one zero, their energies agreed within 0.13 meV per atom in nine of ten, but about one magnetic run in fifty ended in another state."}, "notes": ["DFT took every step of the relaxation. No distortion of lower symmetry was looked for, except any that an order of spins or orbitals brings, so the crystal may be unstable against one.", "The values with spin–orbit coupling rest on a further run, with no atom moved. All the others leave it out.", "The hull is built from a list of measured and predicted phases of these elements, in the same method. Most of those were relaxed by a learned potential and then loosely by DFT, which in a few left the potential's cell as it was.", "In our tests the cohesive energies of 22 transition metals missed by 0.4 eV per atom on average, and a compound carries its elements' errors in proportion.", "The states at the Fermi level are averaged over about 0.1 eV.", "A label such as Pd1 counts that element's sites, in the structure's order.", "The formation energy is relative to fcc Pd (ferromagnetic in r²SCAN, unlike the real metal; the moments lower that metal by about 10 meV per Pd atom), rhombohedral Sb and black As (not its usual form).", "Our list of phases has no other structure of this formula, so none was compared."], "caution": "Some of these results are doubtful; see the notes after them.", "values": {"formation_energy_eV_per_atom": -0.356, "energy_above_hull_meV_per_atom": 62, "cohesive_energy_eV_per_atom": 3.9, "band_gap_eV": 0.0, "states_at_fermi_level_per_eV_per_atom": 0.33, "unenhanced_sommerfeld_coefficient_mJ_per_K2_per_mol_of_atoms": 0.78, "density_g_per_cm3": 9.48, "volume_Å3_per_atom": 18.07, "magnetic_order": "none", "formation_energy_with_spin_orbit_eV_per_atom": -0.35, "band_gap_with_spin_orbit_eV": 0.0, "states_at_fermi_level_with_spin_orbit_per_eV_per_atom": 0.33, "dimensions_of_bonding": 3, "is_polar": false, "nearest_neighbours_Å": {"Pd–As": 2.45, "Pd–Sb": 2.7}, "neighbours": {"Pd1": "2 As at 2.45 and 2.55 Å (109° apart), 3 Sb (1 at 2.82 and 2 at 2.83 Å) and 5 Pd at 2.83 to 3.04 Å", "Pd2": "1 As at 2.55 Å, 3 Sb (1 at 2.70 and 2 at 2.82 Å) and 6 Pd at 2.83 to 2.93 Å", "Pd3": "3 As (2 at 2.54 and 1 at 2.56 Å), 2 Sb at 2.75 and 2.89 Å and 4 Pd (1 at 2.88, 2 at 2.91 and 1 at 3.04 Å)", "Sb": "8 Pd at 2.70 to 2.89 Å and 2 As at 3.25 Å", "As": "6 Pd at 2.45 to 2.56 Å and 2 Sb at 3.25 Å"}, "shortest_distances_of_other_pairs_Å": {"Sb–Sb": 3.73}, "lowest_mixture_of_other_formulas": [{"formula": "Pd8Sb3", "space_group": "R-3c", "share_of_atoms": 0.55, "formation_energy_eV_per_atom": -0.45, "structure_is_from": "the Materials Project"}, {"formula": "PdAs2", "space_group": "Pa-3", "share_of_atoms": 0.3, "formation_energy_eV_per_atom": -0.345, "structure_is_from": "the Materials Project"}, {"formula": "Pd2Sb", "space_group": "Cmc2_1", "share_of_atoms": 0.15, "formation_energy_eV_per_atom": -0.446, "structure_is_from": "the Materials Project"}], "energy_above_that_mixture_meV_per_atom": 62, "lower_form_from_a_second_start": {"space_group": "P-1", "cell": {"a": 4.673, "b": 6.6, "c": 6.745, "alpha": 107.24, "beta": 104.95, "gamma": 104.73}, "sites": [["Pd", "2i", 0.0735, 0.0821, 0.3364], ["Pd", "2i", 0.1283, 0.5097, 0.728], ["Pd", "2i", 0.4181, 0.7541, 0.2077], ["Sb", "2i", 0.2024, 0.2904, 0.0462], ["As", "2i", 0.3508, 0.8013, 0.5794]]}}, "structure": {"cell": {"a": 12.6, "b": 4.729, "c": 7.306, "beta": 123.86}, "sites": [["Pd", "4i", 0.1241, 0, 0.0289], ["Pd", "4i", 0.2162, 0, 0.7535], ["Pd", "4i", 0.3377, 0, 0.5162], ["Sb", "4i", 0.387, 0, 0.1943], ["As", "4i", 0.0954, 0, 0.3338]], "relaxed_in": "r²SCAN", "before_relaxation": {"source": "a calculated one from the Alexandria database", "space_group": "P-1", "cell": {"a": 4.754, "b": 6.749, "c": 6.937, "alpha": 65.26, "beta": 70.05, "gamma": 70}, "sites": [["Pd", "2i", 0.1272, 0.2816, 0.4684], ["Pd", "2i", 0.2113, 0.8239, 0.7473], ["Pd", "2i", 0.3399, 0.3425, 0.9854], ["Sb", "2i", 0.388, 0.9188, 0.3052], ["As", "2i", 0.0893, 0.6471, 0.1672]]}}, "notes_on_the_results": {"notes": ["The crystal's relaxation began in space group P-1 with 10 atoms in the primitive cell, and ended within 0.03 Å of the higher symmetry of space group C2/m.", "Through its 2 As, Pd1 shares an edge with 1 Pd, and corners with 8 Pd (Pd–As–Pd 75 to 146°). Through its 1 As, Pd2 shares corners with 5 Pd (Pd–As–Pd 69 to 145°). Through its 3 As, Pd3 shares edges with 2 Pd, and corners with 11 Pd (Pd–As–Pd 69 to 146°). That count leaves out Sb.", "Started from a learned potential's guess instead, DFT relaxes the crystal into another form, with space group P-1 and 17.92 Å³ per atom, which is 17 meV per atom lower, and which the energy above the hull doesn't count.", "Neighbours in that form: Pd1 has 3 As (1 at 2.44, 1 at 2.46 and 1 at 3.12 Å), 2 Sb at 2.70 and 2.80 Å and 6 Pd at 2.89 to 3.18 Å. Pd2 has 2 As at 2.50 and 2.54 Å, 3 Sb (1 at 2.74, 1 at 2.84 and 1 at 2.92 Å) and 6 Pd at 2.91 to 3.18 Å. Pd3 has 2 As at 2.54 and 2.63 Å, 3 Sb (1 at 2.73, 1 at 2.77 and 1 at 2.85 Å) and 6 Pd at 2.91 to 3.09 Å. Sb has 8 Pd at 2.70 to 2.92 Å and 1 As at 3.15 Å. As has 7 Pd (6 at 2.44 to 2.63 and 1 at 3.12 Å) and 1 Sb at 3.15 Å. The shortest Sb–Sb distance is 3.60 Å.", "The other values and the later notes are of the crystal, and not of that form.", "No lower state came from starting with parallel spins."]}, "run_times": {"relaxation_and_ground_state": ["The learned potential PET-MAD, first guess at the structure, which DFT may not use (10 atoms): 15 s on 4 vCPUs (AMD EPYC).", "r²SCAN single point, 2 runs (10 atoms, 60 k-points, spin-polarised): 23 s each on 4 vCPUs (AMD EPYC).", "r²SCAN single point, 7 runs (10 atoms): from 8 s (200 k-points, light settings) to 24 s (539 k-points) on 16 vCPUs (AMD EPYC), summing to 1.8 min.", "r²SCAN relaxation, 6 runs (10 atoms): from 10 s (90 k-points, 4 steps) to 53 s (576 k-points, 5 steps) on 16 vCPUs (AMD EPYC), summing to 3.2 min.", "r²SCAN single point with band energies (10 atoms, 294 k-points, bands at 664 k-points): 30 s on 16 vCPUs (AMD EPYC).", "r²SCAN single point with density of states (10 atoms, 120 k-points, 960-point k-mesh for the density of states): 16 s on 16 vCPUs (AMD EPYC).", "r²SCAN+SOC single point with density of states (10 atoms, 120 k-points, 960-point k-mesh for the density of states): 83 s on 16 vCPUs (AMD EPYC).", "Together these used 2.0 vCPU-hours."]}}